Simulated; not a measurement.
{"formula": "TaRuPd2", "space_group": "P4/mmm", "property": "surface energy and work function", "of": {"face": "(1 0 0)", "terminations": ["TaPd, with RuPd at 1.91 Å beneath it as cut", "RuPd, with TaPd at 1.91 Å beneath it as cut"]}, "method": {"name": "r²SCAN on a slab", "program": "dft", "known_error": "In our r²SCAN tests, work functions were 0.2 eV too low on average and up to 0.7 (37 faces of 16 crystals), and five elements' mean surface energies within 21% of measurement; compounds' are untested."}, "notes": ["The surface stress is rough: in our test on one face of a metal, it went from 0.8 to 1.9 N/m with the mesh and the thickness.", "The cut breaks 12.9 Pd–Pd (2.71 Å), 12.9 Ru–Pd (2.79 Å), 12.9 Ta–Pd (2.79 Å) and 12.9 Ta–Ru (2.71 Å) bonds per nm², for the two new faces together.", "The slab's two sides differ, so its energy and stress are their means, and any pair of numbers is in the order of the terminations.", "The slab is bare and stoichiometric. A learned potential (PET-OMat) chose its cut and starting positions, from which r²SCAN relaxed it, with its middle held. A reconstruction may have been missed, and no other thickness was tried.", "The values leave out spin–orbit coupling."], "values": {"mean_surface_energy_J_per_m2": 2.52, "work_function_eV": [4.52, 4.53], "mean_tensile_surface_stress_averaged_over_directions_N_per_m": 2.4, "outer_atoms_move_out_from_slab_middle_A": [{"Ta": -0.16, "Pd": 0.1}, {"Ru": -0.1, "Pd": 0.02}]}, "structure": {"cell": {"a": 3.828, "c": 4.065}, "sites": [["Ta", "1a", 0, 0, 0], ["Ru", "1c", 0.5, 0.5, 0], ["Pd", "2e", 0, 0.5, 0.5]], "relaxed_in": "r²SCAN", "starting_structure": "a calculated one, made by putting other elements into a structure from the Materials Project or the Crystallography Open Database and relaxing it with the learned potential PET-OMat", "slab": {"atoms": 16, "thickness_A": 15.3, "surface_cell": {"a": 3.83, "b": 4.07, "gamma": 90.0}}}, "ground_state": {"method": "r²SCAN", "program": "dft", "energy_above_hull_meV_per_atom": 57, "magnetic_order": "none"}, "notes_on_the_results": {"notes": ["Another cut of this face gives 2.62 J/m²."]}, "run_times": {"this_property": ["The learned potential PET-OMat, first guess at the structure, which DFT may not use (4 atoms): 8 s on 4 vCPUs (Intel Xeon).", "The learned potential PET-OMat, screening and relaxations of candidate slabs, 3 runs (at most 112 atoms): from 22 s (1 face) to 70 s (13 faces) on 16 vCPUs (Intel Xeon), summing to 1.9 min.", "r²SCAN relaxation in a fixed cell, 2 runs (49 k-points, cell with vacuum, 5 steps): 67 s (28 atoms) and 2.6 min (32 atoms) on 4 vCPUs (Intel Xeon).", "r²SCAN single point, 4 runs: from 12 s (8 atoms, 1,600 k-points) to 94 s (32 atoms, 100 k-points, cell with vacuum) on 4 vCPUs, summing to 3.6 min.", "r²SCAN relaxation in a fixed cell, 3 runs (cell with vacuum): from 20 s (16 atoms, 90 k-points, 4 steps) to 92 s (32 atoms, 49 k-points, 6 steps) on 16 vCPUs (Intel Xeon), summing to 2.3 min.", "r²SCAN single point, 3 runs: from 13 s (4 atoms, 3,570 k-points) to 52 s (16 atoms, 225 k-points, cell with vacuum) on 4 vCPUs (AMD EPYC), summing to 81 s.", "r²SCAN single point, 3 runs: from 15 s (8 atoms, 1,700 k-points) to 97 s (32 atoms, 100 k-points, cell with vacuum) on 16 vCPUs (Intel Xeon), summing to 2.3 min.", "Together these used 2.3 vCPU-hours.", "These runs were for 5 cuts of its faces together."]}}